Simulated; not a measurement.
{"formula": "Cs3Tm2BiSe6", "space_group": "C2/m", "property": "Bader charges", "method": {"name": "r²SCAN+rVV10, with Bader's analysis of the density", "program": "our DFT code", "known_error": "In our tests on ten compounds of lanthanides with 4f in the core, our DFT code's charge on the lanthanide was 0.03 to 0.08 e higher than VASP's, and no other element's differed by more."}, "notes": ["A Bader charge is not an oxidation state: in a salt it's usually smaller, and in an alloy it also counts how the atoms share the space.", "Our own script averages the atoms' charges, and gives any maximum of the density on a bond between two like atoms of a non-metal or metalloid to those atoms.", "The values leave out spin–orbit coupling.", "The remaining notes are on the crystal's structure and ground state.", "Tm is calculated as trivalent, with its 4f electrons held in the core, so their moment and levels are left out. Its PAW file is pslibrary's, regenerated with an added f projector that was set by agreement with VASP.", "Tm's empty 4f level may really lie below the conduction band, and narrow the gap.", "Without spin–orbit coupling, the gap in r²SCAN+rVV10 of a compound of Pb, Bi or Po can be far wider than the real one, as it is in PbTe and Bi₂Te₃.", "With spin–orbit coupling a gap in r²SCAN+rVV10 is usually too narrow, so it needn't be nearer the real one than the gap without.", "The ground state's values with spin–orbit coupling are our DFT code's without it, plus the changes that VASP finds in r²SCAN, since our DFT code can't add it with our PAW files that hold 4f electrons in the core."], "caution": "The crystal's structure or ground state is in some doubt; see the notes after the results.", "structure": {"cell": {"a": 7.293, "b": 12.628, "c": 8.635, "beta": 106.33}, "sites": [["Cs", "2a", 0, 0, 0], ["Cs", "4g", 0, 0.337, 0], ["Tm", "4h", 0, 0.167, 0.5], ["Bi", "2d", 0, 0.5, 0.5], ["Se", "4i", 0.2172, 0, 0.6858], ["Se", "8j", 0.2348, 0.3277, 0.6874]], "relaxed_in": "r²SCAN+rVV10", "starting_structure": "a calculated one from the Alexandria database"}, "values": {"mean_charges_e": {"Cs": 0.77, "Tm": 1.92, "Bi": 1.2, "Se": -1.23}, "mean_basin_volumes_Å3": {"Cs": 36.6, "Tm": 15.5, "Bi": 23.9, "Se": 36.1}}, "ground_state": {"method": "r²SCAN+rVV10", "program": "our DFT code", "energy_above_hull_meV_per_atom": 0, "magnetic_order_without_4f_moments": "none"}, "notes_on_the_results": {"notes": ["The remaining notes are on the crystal's structure and ground state.", "The ground state's band edges weren't searched for again with spin–orbit coupling, so its gap with that may be too wide."]}, "run_times": {"this_property": ["Our DFT code, r²SCAN+rVV10 single point with Bader charges (12 atoms, 100 k-points): 10 s on 16 vCPUs (AMD EPYC)."]}}